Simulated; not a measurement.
{"formula": "CsKZnSn", "space_group": "P2_1/m", "property": "spin–orbit splittings at the band edges", "method": {"name": "r²SCAN with spin–orbit coupling", "program": "dft", "known_error": "In our tests on 11 semiconductors with no atom heavier than tellurium, r²SCAN's split-off energies were typically 5% under the measured ones (in Carrier and Wei, arXiv:cond-mat/0403409), while its gaps are usually too narrow, and its spin splittings have had only one test against measurement (Sakano et al., arXiv:1205.3005)."}, "notes": ["The bands, and so the gap, were made self-consistent with spin–orbit coupling, with no atom moved.", "The crystal has an inversion, which with time reversal keeps every level twofold, so no band's spins are split.", "Coordinates of k are in the reciprocal axes of the conventional cell."], "caution": "The crystal's structure or ground state is in some doubt; see the notes after the results.", "values": {"r²SCAN_gap_without_the_coupling_eV": 0.26, "r²SCAN_gap_with_the_coupling_eV": 0.27, "valence_top_at": "zone-boundary point k = (0, 0, 0.5)", "conduction_bottom_at": "near k = (0, 0, 0.12)", "valence_spin_splitting_meV": 0, "valence_spin_splitting_coefficient_α_eV_Å": 0, "conduction_spin_splitting_meV": 0, "conduction_spin_splitting_coefficient_α_eV_Å": 0}, "structure": {"cell": {"a": 6.553, "b": 6.469, "c": 7.899, "beta": 110.63}, "sites": [["Cs", "2e", 0.431, 0.25, 0.8286], ["K", "2e", 0.7795, 0.25, 0.5114], ["Zn", "2a", 0, 0, 0], ["Sn", "2e", 0.1754, 0.25, 0.2654]], "relaxed_in": "r²SCAN", "starting_structure": "a calculated one from the Open Quantum Materials Database"}, "ground_state": {"method": "r²SCAN", "program": "dft", "energy_above_hull_meV_per_atom": 0, "magnetic_order": "none"}, "notes_on_the_results": {"notes": ["Without the coupling, neither edge is a threefold level that lies clear of the other bands, so no split-off energy is given.", "The remaining notes are on the crystal's structure and ground state.", "In r²SCAN, a gap as narrow as this crystal's is often half the real one, or less."]}, "run_times": {"this_property": ["r²SCAN+SOC single point with band energies (8 atoms, 60 k-points, with a search for the band edges over many further k-points): 15 s on 16 vCPUs (Intel Xeon)."]}}